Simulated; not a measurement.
{"formula": "C20H26MnN4O12S2", "space_group": "P-1", "property": "surface energy and band edges", "of": {"face": "(0 1 1)", "termination": "H, with H2O at 0.65 Å and 2 O at 0.92 Å beneath it as cut"}, "method": {"name": "r²SCAN+rVV10 on a slab, with HSE06 for the band edges that are marked so", "program": "dft", "known_error": "Magnets with a gap are untested, and on ten faces of other crystals ionisation energies were on average 0.8 eV too low in r²SCAN and 0.4 eV off in HSE06, and up to 1.7 and 1.1 too low."}, "notes": ["The slab was started in the crystal's magnetic order, and no other was tried at the face.", "The band edges are the crystal's own, and leave out the face's states in the gap.", "Layers, chains or molecules can stay where the learned potential left them, with forces under the limit, so the outer atoms' moves are unsure.", "The moments are sizes, for each element's outermost atoms, however deep those lie. Each is within a sphere whose radius is about 0.4 of its atom's shortest bond, so a change in that bond at the face changes the value by that alone.", "The cut isn't flat, but goes round some atoms.", "The cut breaks only hydrogen bonds, 2.6 H···O (1.87 Å) per nm², for the two new faces together.", "The slab's atoms weren't shaken in DFT, so any distortion that orders the orbitals at the face may have been missed. In our tests with a U on six faces whose ions have a choice of orbitals, shaking lowered two surface energies, by 12 and 23%.", "The slab is bare and stoichiometric. A learned potential (PET-OMat) chose its cut and starting positions, from which r²SCAN+rVV10 relaxed it, with its middle held. A reconstruction may have been missed.", "The remaining notes are on the crystal's structure and ground state.", "Without a U, the gap in r²SCAN+rVV10 of a compound with moments on an open d shell can be several times too narrow.", "r²SCAN+rVV10 can choose the wrong magnetic order, or give one to a crystal that really has none."], "caution": "The crystal's structure or ground state is in some doubt; see the notes after the results.", "values": {"surface_energy_J_per_m2": 0.21, "ionisation_energy_eV": 4.87, "electron_affinity_eV": 4.09, "ionisation_energy_hse06_eV": 6.14, "electron_affinity_hse06_eV": 3.75, "gap_at_face_eV": 0.65, "filled_surface_states_above_valence_top_eV": 0.14, "tensile_surface_stress_averaged_over_directions_N_per_m": 0.1, "outer_atoms_move_out_from_slab_middle_A": {"H": 0.11}, "moment_within_spheres_of_topmost_atoms_μB": {"Mn": 4.19}, "their_moment_within_spheres_in_the_crystal_μB": {"Mn": 4.22}}, "structure": {"cell": {"a": 6.768, "b": 9.286, "c": 9.921, "alpha": 74.83, "beta": 89.73, "gamma": 76.76}, "sites": [["N", "2i", 0.0319, 0.8006, 0.199], ["N", "2i", 0.4138, 0.3769, 0.8531], ["H", "2i", 0.0147, 0.0572, 0.6683], ["H", "2i", 0.0389, 0.2547, 0.4584], ["H", "2i", 0.072, 0.4206, 0.2907], ["H", "2i", 0.0835, 0.6355, 0.0897], ["H", "2i", 0.1004, 0.8387, 0.819], ["H", "2i", 0.2383, 0.0178, 0.4441], ["H", "2i", 0.3086, 0.8829, 0.8403], ["H", "2i", 0.3475, 0.603, 0.8606], ["H", "2i", 0.3709, 0.963, 0.5859], ["H", "2i", 0.3776, 0.3427, 0.9595], ["H", "2i", 0.4031, 0.7015, 0.6099], ["H", "2i", 0.4538, 0.7714, 0.4133], ["H", "2i", 0.4789, 0.1533, 0.8376], ["Mn", "1a", 0, 0, 0], ["C", "2i", 0.0004, 0.8265, 0.3251], ["C", "2i", 0.0081, 0.562, 0.4374], ["C", "2i", 0.0131, 0.287, 0.5554], ["C", "2i", 0.0474, 0.5343, 0.3065], ["C", "2i", 0.0562, 0.6553, 0.1919], ["C", "2i", 0.3922, 0.5271, 0.7939], ["C", "2i", 0.4258, 0.579, 0.6547], ["C", "2i", 0.4668, 0.272, 0.7811], ["C", "2i", 0.4821, 0.4735, 0.5751], ["C", "2i", 0.5019, 0.3173, 0.641], ["O", "2i", 0.1295, 0.1538, 0.2739], ["O", "2i", 0.194, 0.8479, 0.8901], ["O", "2i", 0.2439, 0.0869, 0.0601], ["O", "2i", 0.2798, 0.9337, 0.5283], ["O", "2i", 0.3024, 0.3166, 0.109], ["O", "2i", 0.4892, 0.0644, 0.2443], ["S", "2i", 0.2912, 0.1556, 0.1725]], "relaxed_in": "r²SCAN+rVV10", "starting_structure": "a measured one from the Crystallography Open Database", "slab": {"atoms": 195, "thickness_A": 22.6, "surface_cell": {"a": 6.77, "b": 11.68, "gamma": 79.7}}}, "ground_state": {"method": "r²SCAN+rVV10", "program": "dft", "energy_above_hull_meV_per_atom": 169, "magnetic_order": "ferromagnetic", "kind_of_order_is_decided_in_this_method": false}, "notes_on_the_results": {"notes": ["The remaining notes are on the crystal's structure and ground state.", "The magnetic order is undecided, since the lowest states are too close to rank with confidence."]}, "run_times": {"this_property": ["The learned potential PET-OMat, first guess at the structure, which DFT may not use (65 atoms): 29 s on 4 vCPUs (AMD EPYC).", "The learned potential PET-OMat, screening and relaxations of candidate slabs, 7 runs: from 9 s (at most 96 atoms) to 17 min (at most 200 atoms, 12 faces) on 16 vCPUs, summing to 46 min.", "r²SCAN+rVV10 relaxation in a fixed cell, 6 runs (spin-polarised, cell with vacuum): from 4.6 min (195 atoms, 8 k-points, 12 steps) to 50 min (325 atoms, 6 k-points, 21 steps) on 16 vCPUs, summing to 1.8 h.", "r²SCAN+rVV10 single point, 22 runs (spin-polarised): from 37 s (65 atoms, 63 k-points) to 15 min (195 atoms, 36 k-points, cell with vacuum) on 16 vCPUs, summing to 2.0 h.", "r²SCAN+rVV10 single point with band energies, 5 runs (spin-polarised): from 11 s (65 atoms, 12 k-points, bands at 1 k-point) to 18 min (325 atoms, 9 k-points, bands at 14 k-points, cell with vacuum) on 16 vCPUs, summing to 33 min.", "HSE06 single point with band energies (65 atoms, 12 k-points, bands at 2 k-points, spin-polarised): 51 s on 16 vCPUs (AMD EPYC).", "HSE06 single point, 2 runs (spin-polarised, cell with vacuum): 5.5 min (130 atoms, 6 k-points) and 12 min (195 atoms, 4 k-points) on 16 vCPUs (AMD EPYC).", "Together these used 86 vCPU-hours.", "These runs were for 6 cuts of its faces together."]}}